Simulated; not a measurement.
{"title": "F₂ breaking the Sn–Si back bond of (*Si)₂SnF₂, on Si(100)-(2×1), with one F on each dimer atom (after 1 F₂)", "sort": "cleavage of a back bond", "process": "chemical etching, by neutral molecules or atoms in a vacuum, with no ions, light or solvent", "equation": "(*Si)₂SnF₂ + F₂(g) → (*Si)SnF₃ + *SiF", "notation": "A star marks an atom that is bound to the rest of the solid, a dot a dangling bond, and (g) one molecule or atom in the gas.", "surface": "Si(100)-(2×1), with one F on each dimer atom. Sn took the place of the reacting Si atom. The surface had already been through (*Si)₂(*SiF)SnF + F₂(g) → (*Si)₂SnF₂ + *SiF₂. Each earlier step gave the lowest such product that a search found, whatever its barrier.", "molecules": ["F₂, fluorine"], "series": [{"series": "A molecule breaks one of a surface atom's bonds (the proton's relay: none; the surface: Si(100)-(2×1), with one F on each dimer atom; the site: 1; the bond: to *Si (a back bond); the atom's end groups: F₂; the atom's bonds to the solid: 2; the earlier steps: 1 × F₂; the reacting element: Sn)", "what_changes": "the etchant", "here": "F₂"}, {"series": "A molecule breaks one of a surface atom's bonds (the etchant: F₂; the proton's relay: none; the surface: Si(100)-(2×1), with one F on each dimer atom; the site: 1; the bond: to *Si (a back bond); the atom's end groups: F₂; the atom's bonds to the solid: 2; the earlier steps: 1 × F₂)", "what_changes": "the reacting element", "here": "Sn"}, {"series": "A molecule breaks one of a surface atom's bonds (the etchant: F₂; the proton's relay: none; the surface: Si(100)-(2×1), with one F on each dimer atom; the site: 1; the atom's end groups at first: F; the reacting element: Sn; the kind of bond: one to the solid; the earlier steps' gas: F₂)", "what_changes": "the number of earlier steps on that atom, and where an atom has unlike bonds the one that breaks", "here": "1, (*Si)₂SnF₂, bond to *Si (a back bond)"}, {"series": "A molecule breaks one of a surface atom's bonds (the etchant: X₂; the proton's relay: none; the surface: Si(100)-(2×1), with one X on each dimer atom; the site: 1; the bond: to *Si (a back bond); the atom's end groups: X₂; the atom's bonds to the solid: 2; the earlier steps: 1 × X₂; the reacting element: Sn)", "what_changes": "the halogen X", "here": "F"}], "method": {"slab": "The slab was cut from the bulk crystal, with 7 atomic layers and an H-capped back. The lowest 2 layers and their H are held. For this record DFT relaxed all but the 32 held atoms of the slab's 82 (SnSi₅₅H₁₆F₁₀), in a periodic cell of 10.87 by 10.87 Å at 90° (1.18 nm²) that is 25 Å high. The cell's sides and the held atoms' places were set beforehand, with our DFT code, another plane-wave PAW code.", "dft": "Plane-wave PAW DFT in VASP 6.6.1, with a cutoff of 500 eV, a 2×2 mesh of k-points shifted from Γ by 0.5 and 0.5 of a step, Gaussian smearing of 0.01 eV and a dipole correction. Each gas is one molecule in a box, at the same cutoff. The PAW datasets are VASP's F_GW_new, H_GW, Si and Sn_d, whose projectors are applied in real space on slabs. Structures were converged on r²SCAN+rVV10's own forces, to 0.03 eV/Å unless a doubt says otherwise, by our optimiser, in which a learned potential only chooses the next point. Each energy is then a single point from a fresh start, with its total moment held at a whole number. Where a closed shell on a slab had orbitals that polarise easily, or a narrow gap, a start with opposed moments was tried too, and a triplet if that won, if the gap was narrow or, in r²SCAN+rVV10, if one atom had filled and empty levels close together. A molecule with a small gap was tried at other total moments. Other methods began from r²SCAN+rVV10's moments, and on a slab kept an open shell's total. The lowest state is given, and that search can miss a lower one. The values in HSE06-D3(BJ), rev-vdW-DF2 and RPBE are such single points on r²SCAN+rVV10's structures, and not those methods' own minima or saddles. RPBE has no dispersion term, so can put a state that dispersion binds, as it does a large adsorbed molecule, far too high. Short launches in RPBE start each run, seed its spins, and print the charges of r²SCAN+rVV10's orbitals, which they then hold still. Their energies and forces, of which VASP can warn, aren't used. HSE06's exact exchange is on VASP's coarser grid (PRECFOCK = Fast), which by an estimate puts about 1% of such cases off by 0.02 to 0.05 eV, or over 10% of a small value.", "search": "Paths were searched with the potential PET-MAD (PET-MAD-S 1.6, learned from r²SCAN without spin), with D3(BJ) added. From 2 choices of reacting atoms it relaxed 80 poses with the bonds half made, tried to climb from 11 of them to saddles, and drove the bonds from 26 other starts, and found 0 paths. A path, or another reaction altogether, may exist. Beside those counts, a second search from 27 new starts, with another learned potential, offered DFT no further path. Paths that begin after some other reaction were refused. That was so for 18 of the first search's tries, so another reaction may come first. Products with no other broken bond were also sought from every side of the bond. In a further try DFT led the etchant to the bond along 2 open lines, which PET-MAD had helped to choose. On a line, one of the etchant's atoms was held near points 0.2 Å apart while the rest relaxed roughly, and was then let go. Saddles were sought freely from the humps of any line that ended as asked. Of 2 starts, none gave the step's new bonds with no other change, and 2 took the etchant to another atom or bond.", "zero_point_terms": "They are harmonic, from the vibrations of 10 atoms at and around the reacting bonds, with all the others held. DFT's are from central differences of 0.03 Å, which soften the turning of an X–H, so that a free H₂'s or HF's reads up to about 200i cm⁻¹. "}, "known_errors": ["Where 17 saddles from the same search were set against experiments, mostly for small molecules on silicon and metals, r²SCAN+rVV10's energy from the gas was off by 0.38 eV on average (70% of their mean size), and too low in 16. Against seven measured activation energies of eliminations from silanes, halodisilanes and germanes in the gas, r²SCAN+rVV10 with zero-point terms was off by 0.18 eV on average (8%), and missed our mark on the changes between like reactions (0.28 eV off, or about 100% of their mean size). On those molecules ωB97M-V (7%) and CCSD(T) (5%) met our marks. The highest step of one atom's removal didn't predict the measured activation energies of eight whole etches of Si and SiO₂, and missed our mark. Three of those, all by halogens or their atoms, had a stage for which no path to a stable product was found, and the other five were off by 0.8 eV on average (about 80%). These checks, and any counts of repeated searches, are from calculations in our DFT code, another code. The quickest 26 of 28 steps that were searched afresh in both codes had the same sort of outcome, though in one a search found only a part of the path. Their r²SCAN+rVV10 barriers and other energies differed by a mean 0.018 eV (under 2%), and by at most 0.05 eV but for two reaction energies (0.13 and 0.28 eV), whose searches probably found different products. The other 2 weren't compared.", "In a random 44 steps with a whole barrier, a harder search from another seed moved that by a mean 0.04 eV (3%), and lowered no highest saddle by over 0.05 eV, but in two it found only a barrier 0.3 or 0.5 eV (5 or 48%) higher. Of eight with a partial or stray path, it lowered one by 1.05 eV (75% of those barriers' mean). Of 11 with no barrier, it gave a saddle in one. ", "Energies are electronic ones, extrapolated to no smearing, with no zero-point, thermal or entropy terms and no spin–orbit coupling. They hold for this slab and coverage, and the slab's size wasn't varied for this case.", "A surface that earlier steps prepared may not be in its lowest form. "], "doubts": ["In this step both of the molecule's halves form new bonds. A step in which one atom is taken and the rest escapes as a radical wasn't searched, and may be easier."], "reacting_bonds": {"mechanism_searched": "The reacting Sn atom gains F, and the Si atom from which it parts gains F.", "where_the_product's_search_began": "directly", "bonds_to_form": ["Sn49–F83", "Si41–F84"], "bonds_to_break": ["F83–F84", "Sn49–Si41"]}, "outcome": "No path for this step was found, so the barrier is unknown. The search ended thus: “The search with the potential found no path.” The product is the lowest that a separate search with the potential found, relaxed by DFT. But a freer search for the etchant's first reaction there, which has a record of its own, did find a path on which this bond parts.", "values": [{"quantity": "barrier", "definition": "No path was found.", "eV": null}, {"quantity": "reaction energy", "definition": "The energy of the surface after the step less that of the reactants apart. It's negative where the step releases energy.", "eV": {"r²SCAN+rVV10": -6.56, "HSE06-D3(BJ)": -6.15, "rev-vdW-DF2": -6.17, "RPBE": -5.44}, "agreement": "The slab's 3 methods with dispersion agree on the sign, and span 0.41 eV, or 6% of r²SCAN+rVV10's value. RPBE, without dispersion, has the same sign as r²SCAN+rVV10.", "zero_point_term_to_add_eV": {"r²SCAN+rVV10": 0.05}}], "states": {"about": "All of these are r²SCAN+rVV10's, unless a key names another method. An atom's number is its place in the cell, and a bonded neighbour is any atom within about 1.3 times the sum of the covalent radii, which at a saddle can be a mere contact. Energies count from the surface before the step, with any arriving gas far away. A slab's gap and edges are those of the whole thin slab at its k-points, surface states and underside included, so they aren't the material's own. Those points omit Γ, so they can overstate even the slab's gap, and serve only to compare states. Where a molecule has no bound empty level, its LUMO is a state of its box. The dipole is the whole cell's, and is positive where its positive end is on top. Bader's charges are left out where their basins were doubtful, and on a slab with covalent bonds between like atoms, where their signs can mislead. Hirshfeld's are on another scale, and are usually several times smaller. ", "in_order": [{"state": "the surface before the step", "is": "a minimum", "lengths_Å": {"Sn49–Si41": 2.57}, "bonded_neighbours_Å": {"Si41": "Si50 2.33, Si37 2.35, Si34 2.37, Sn49 2.57", "Sn49": "F81 1.91, F73 1.99, Si41 2.57, Si48 2.57"}, "hirshfeld_charges_e": {"Si41": -0.02, "Sn49": 0.47}, "gap_eV": {"r²SCAN+rVV10": 1.4, "HSE06-D3(BJ)": 1.85}, "band_edges_from_the_vacuum_eV": {"r²SCAN+rVV10": {"highest_filled": -6.92, "lowest_empty": -5.52}, "HSE06-D3(BJ)": {"highest_filled": -7.28, "lowest_empty": -5.43}}, "dipole_e_Å": -1.19}, {"state": "the arriving gas", "is": "a molecule of F₂", "lengths_Å": {"F83–F84": 1.4}, "bonded_neighbours_Å": {"F83": "F84 1.40", "F84": "F83 1.40"}, "hirshfeld_charges_e": {"F83": 0.0, "F84": 0.0}, "homo_lumo_gap_eV": {"r²SCAN+rVV10": 4.66, "HSE06-D3(BJ)": 7.13}}, {"state": "the surface after the step", "is": "a minimum", "energy_eV": -6.56, "lengths_Å": {"Sn49–F83": 2.0, "Si41–F84": 1.67, "F83–F84": 2.52, "Sn49–Si41": 3.68}, "bonded_neighbours_Å": {"Si41": "F84 1.67, Si34 2.34, Si50 2.34, Si37 2.37", "Sn49": "F73 1.89, F81 1.95, F83 2.00, F84 2.36, Si48 2.57", "F83": "Sn49 2.00", "F84": "Si41 1.67, Sn49 2.36"}, "hirshfeld_charges_e": {"Si41": 0.16, "Sn49": 0.64, "F83": -0.21, "F84": -0.14}, "gap_eV": {"r²SCAN+rVV10": 1.61, "HSE06-D3(BJ)": 2.07}, "band_edges_from_the_vacuum_eV": {"r²SCAN+rVV10": {"highest_filled": -7.12, "lowest_empty": -5.51}, "HSE06-D3(BJ)": {"highest_filled": -7.49, "lowest_empty": -5.42}}, "dipole_e_Å": -1.26, "other_bonds_since_the_reactants": "Sn49–F84 formed"}]}, "structures": {"about": "Positions in Å of the reacting groups and the atoms that hold them, with the vacuum along +z. The minima and saddles are r²SCAN+rVV10's. The slab is periodic in its plane, so two bonded atoms may be printed a cell apart.", "the surface before the step": "Si34 2.72 8.19 12.46; Si37 5.42 5.42 12.29; Si41 4.24 6.86 13.71; Si48 1.29 3.92 13.71; Sn49 2.63 5.53 15.20; Si50 6.01 7.71 14.95; F73 1.22 6.93 15.24; F81 2.76 5.40 17.10", "the surface after the step": "Si34 2.75 8.25 12.34; Si37 5.37 5.39 12.36; Si41 4.16 6.95 13.68; Si48 1.20 3.85 13.66; Sn49 2.47 4.47 15.81; Si50 5.98 7.68 14.96; F73 2.44 5.54 17.37; F81 2.72 2.68 16.55; F83 4.39 4.50 15.24; F84 2.95 6.51 14.74"}, "run_times": ["r²SCAN+rVV10 relaxation in VASP, with the learned potential PET-MAD choosing the steps, 2 runs (80 atoms): 770 to 853 s each on 16 vCPUs (AMD EPYC).", "r²SCAN+rVV10 single point in VASP, after a rough start in RPBE, 14 runs (80 to 84 atoms): 240 to 414 s each on 32 vCPUs (AMD EPYC, Intel Xeon).", "search for the lowest product with the learned potential PET-MAD and D3(BJ), 2 runs (82 to 84 atoms): 196 to 197 s each on 16 vCPUs (AMD EPYC, Intel Xeon).", "r²SCAN+rVV10 relaxation of a molecule in VASP, with the learned potential PET-MAD choosing the steps (2 atoms): 123 s on 8 vCPUs (AMD EPYC).", "r²SCAN+rVV10 single point of a molecule in VASP, after a rough start in RPBE (2 atoms): 95 s on 8 vCPUs (AMD EPYC).", "r²SCAN+rVV10 relaxation in VASP, with the learned potential PET-MAD choosing the steps, 9 runs (82 to 84 atoms): 316 to 1,561 s each on 32 vCPUs (AMD EPYC).", "relaxations with the learned potential PET-MAD and D3(BJ) (82 atoms): 220 s on 8 vCPUs (AMD EPYC).", "search for the step's paths with the learned potential PET-MAD and D3(BJ), 2 runs (84 atoms): 727 to 4,796 s each on 16 vCPUs (AMD EPYC).", "starts for a second search with the learned potential PET-MAD and D3(BJ), 2 runs (84 atoms): 285 to 352 s each on 8 vCPUs (AMD EPYC).", "searches for saddles and their ends with a learned potential, and not DFT, 2 runs (84 atoms): 29 to 189 s each on one shared H100.", "rev-vdW-DF2 single point of a molecule in VASP, after a rough start in RPBE (2 atoms): 82 s on 8 vCPUs (AMD EPYC).", "RPBE single point of a molecule in VASP, after a rough start in RPBE (2 atoms): 48 s on 8 vCPUs (AMD EPYC).", "HSE06-D3(BJ) single point of a molecule in VASP, after a rough start in RPBE (2 atoms): 30 s on 8 vCPUs (AMD EPYC).", "rev-vdW-DF2 single point in VASP, after a rough start in RPBE, 7 runs (82 to 84 atoms): 167 to 2,760 s each on 16 vCPUs (AMD EPYC, Intel Xeon).", "RPBE single point in VASP, after a rough start in RPBE, 7 runs (82 to 84 atoms): 148 to 248 s each on 16 vCPUs (AMD EPYC, Intel Xeon).", "HSE06-D3(BJ) single point in VASP, after a rough start in RPBE, 7 runs (82 to 84 atoms): 593 to 3,373 s each on 32 vCPUs (AMD EPYC, Intel Xeon).", "r²SCAN+rVV10 force constants by finite differences in VASP, 6 runs (82 to 84 atoms): 2,830 to 6,739 s each on 32 vCPUs (AMD EPYC, Intel Xeon).", "r²SCAN+rVV10 force constants by finite differences in VASP (2 atoms): 323 s on 8 vCPUs (AMD EPYC).", "r²SCAN+rVV10 search for saddles and their ends in VASP, with the learned potential PET-MAD choosing the steps (84 atoms): 18,186 s on 32 vCPUs (AMD EPYC).", "search for open lines to the bond with the learned potential PET-MAD and D3(BJ) (84 atoms): 570 s on 16 vCPUs (AMD EPYC).", "r²SCAN+rVV10 search for a direct attack in VASP, with the learned potential PET-MAD choosing the steps, 2 runs (84 atoms): 4,742 to 5,605 s each on 32 vCPUs (AMD EPYC).", "search for an intact product with the learned potential PET-MAD and D3(BJ) (84 atoms): 369 s on 16 vCPUs (AMD EPYC)."]}